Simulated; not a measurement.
{"formula": "Na2Fe3Cl8", "space_group": "R-3", "property": "band gap", "method": {"name": "HSE06, without phonons or spin–orbit coupling", "program": "dft", "known_error": "In our tests on 44 magnetic insulators of 3d metals, HSE06 missed the measured gap, mostly an edge of absorption, by 0.7 eV on average, and was usually too wide."}, "notes": ["Whether the gap is direct is judged in the zone of the magnetic cell, which is twice as large as the crystal's primitive cell and folds its bands.", "Excitations within a partly filled d shell can absorb light far below this gap.", "The remaining notes are on the crystal's structure and ground state.", "r²SCAN+U can choose the wrong magnetic order, or give one to a crystal that really has none.", "With a U, an order of the d orbitals can distort a crystal far more than it really does."], "caution": "The crystal's structure or ground state is in some doubt; see the notes after the results.", "values": {"band_gap_eV": 3.87, "gap_type": "indirect", "least_direct_gap_eV": 3.94, "sizes_of_the_largest_moments_within_atomic_spheres_μB": {"Fe": 3.62}}, "structure": {"cell": {"a": 7.317, "c": 19.52}, "sites": [["Na", "6c", 0, 0, 0.3411], ["Fe", "9d", 0.5, 0, 0.5], ["Cl", "6c", 0, 0, 0.096], ["Cl", "18f", 0.0158, 0.5004, 0.905]], "relaxed_in": "r²SCAN+U (U = 2.5 eV on Fe)", "starting_structure": "a calculated one, made by putting other elements into a structure from the Materials Project or the Crystallography Open Database and relaxing it with the learned potential PET-OMat"}, "ground_state": {"method": "r²SCAN+U", "program": "dft", "energy_above_hull_meV_per_atom": 0, "band_gap_eV": 3.29, "magnetic_order": "antiferromagnetic", "kind_of_order_is_decided_in_this_method": false}, "notes_on_the_results": {"notes": ["The remaining notes are on the crystal's structure and ground state.", "The crystal's relaxation began in space group R-3m with 13 atoms in the primitive cell, and didn't keep that symmetry.", "The magnetic order is undecided, since the lowest states are too close to rank with confidence."]}, "run_times": {"this_property": ["HSE06 single point with band energies (26 atoms, 16 k-points, bands at 3 k-points, spin-polarised): 80 s on 16 vCPUs (AMD EPYC)."]}}